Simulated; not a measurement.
{"formula": "Zr3CoRh2", "space_group": "Cmmm", "property": "relaxed structure and formation energy", "method": {"name": "r²SCAN", "program": "dft", "known_error": "On magnetic metals in our tests, it missed measured formation enthalpies by 0.08 eV per atom and volumes by 2% on average. Its competing phases and elements may have used any of our builds. Put on one zero, their energies agreed within 0.13 meV per atom in nine of ten, but about one magnetic run in fifty ended in another state."}, "notes": ["A learned potential took the relaxation's first steps, and DFT finished it. No distortion of lower symmetry was looked for, except any that an order of spins or orbitals brings, so the crystal may be unstable against one.", "The hull is built from a list of measured and predicted phases of these elements, in the same method. Most of those were relaxed by a learned potential and then loosely by DFT, which in a few left the potential's cell as it was.", "In our tests the cohesive energies of 22 transition metals missed by 0.4 eV per atom on average, and a compound carries its elements' errors in proportion.", "The states at the Fermi level are averaged over about 0.1 eV.", "A label such as Zr1 counts that element's sites, in the structure's order.", "The formation energy is relative to ω-Zr (lower in r²SCAN than its usual form), ferromagnetic fcc Co (lower in r²SCAN than its usual form) and fcc Rh.", "Our list of phases has no other structure of this formula, so none was compared.", "r²SCAN puts the magnetic metals Cr, Fe and Co too low in energy beside many of their compounds, so one that has been made can seem unstable, most of all where that element is among its competing phases. In our tests, the formation energies of CoSb, Co₂P, Zr₂Co, HfCo₂, FeGe, FeSi and Cr₃Si lay about 0.1 to 0.2 eV per atom above measured ones, but those of Pt's alloys with Cr or Fe (CrPt₃, FePt, FePt₃ and Fe₃Pt) lay about as far below.", "r²SCAN can give a metal moments that are too large, or that the real one lacks, and can choose the wrong order."], "values": {"formation_energy_eV_per_atom": -0.644, "energy_above_hull_meV_per_atom": 42, "cohesive_energy_eV_per_atom": 6.09, "band_gap_eV": 0.0, "states_at_fermi_level_per_eV_per_atom": 0.64, "unenhanced_sommerfeld_coefficient_mJ_per_K2_per_mol_of_atoms": 1.5, "density_g_per_cm3": 8.6, "volume_Å3_per_atom": 17.33, "magnetic_order": "antiferromagnetic", "kind_of_order_is_decided_in_this_method": true, "net_moment_μB_per_formula_unit": 0.0, "dimensions_of_bonding": 3, "is_polar": false, "nearest_neighbours_Å": {"Zr–Co": 2.77, "Zr–Rh": 2.81}, "neighbours": {"Zr1": "6 Rh (2 at 2.81, 2 at 2.82 and 2 at 2.83 Å), 2 Co at 2.83 Å and 6 Zr (1 at 3.26, 4 at 3.27 and 1 at 3.32 Å)", "Zr2": "3 Co (1 at 2.77 and 2 at 2.80 Å), 5 Rh (1 at 2.83, 3 at 2.84 and 1 at 2.87 Å) and 6 Zr at 3.21 to 3.35 Å", "Co": "8 Zr (2 at 2.77, 4 at 2.80 and 2 at 2.83 Å), 2 Co at 3.22 Å and 4 Rh (2 at 3.26 and 2 at 3.29 Å)", "Rh1": "8 Zr (4 at 2.81 and 4 at 2.83 Å), 4 Co at 3.26 Å and 2 Rh at 3.29 Å", "Rh2": "8 Zr (4 at 2.83 and 4 at 2.87 Å) and 6 Rh (4 at 3.23 and 2 at 3.29 Å)", "Rh3": "8 Zr (2 at 2.82 and 6 at 2.84 Å), 4 Rh (2 at 3.23 and 2 at 3.27 Å) and 2 Co at 3.29 Å"}, "lowest_mixture_of_other_formulas": [{"formula": "ZrRh", "space_group": "Pnma", "share_of_atoms": 0.667, "formation_energy_eV_per_atom": -0.871, "structure_is_from": "the Materials Project"}, {"formula": "ZrCo", "space_group": "Pm-3m", "share_of_atoms": 0.333, "formation_energy_eV_per_atom": -0.318, "structure_is_from": "the Materials Project"}], "energy_above_that_mixture_meV_per_atom": 42}, "structure": {"cell": {"a": 4.585, "b": 13.793, "c": 6.576}, "sites": [["Zr", "4k", 0, 0, 0.2478], ["Zr", "8n", 0, 0.3315, 0.2451], ["Co", "4i", 0, 0.1678, 0], ["Rh", "2b", 0.5, 0, 0], ["Rh", "2c", 0.5, 0, 0.5], ["Rh", "4j", 0, 0.1652, 0.5]], "relaxed_in": "r²SCAN", "before_relaxation": {"source": "a calculated one from the Alexandria database", "space_group": "Cmmm", "cell": {"a": 4.557, "b": 14.069, "c": 6.508}, "sites": [["Zr", "4k", 0, 0, 0.2488], ["Zr", "8n", 0, 0.3296, 0.2386], ["Co", "4i", 0, 0.1486, 0], ["Rh", "2b", 0.5, 0, 0], ["Rh", "2c", 0.5, 0, 0.5], ["Rh", "4j", 0, 0.1655, 0.5]]}}, "run_times": {"relaxation_and_ground_state": ["The learned potential PET-OMat, first guess at the structure, which DFT may not use (12 atoms): 15 s on 4 vCPUs (AMD EPYC).", "r²SCAN single point, 5 runs (12 atoms): from 16 s (48 k-points, spin-polarised) to 76 s (160 k-points, spin-polarised, light settings) on 4 vCPUs (Intel Xeon), summing to 3.2 min.", "r²SCAN single point, 12 runs (spin-polarised): from 11 s (24 atoms, 80 k-points, light settings) to 77 s (24 atoms, 216 k-points) on 16 vCPUs, summing to 6.7 min.", "r²SCAN relaxation, 3 runs (spin-polarised): from 41 s (24 atoms, 96 k-points, 5 steps) to 75 s (12 atoms, 200 k-points, 6 steps) on 16 vCPUs, summing to 3.1 min.", "r²SCAN single point with band energies (24 atoms, 216 k-points, bands at 119 k-points, spin-polarised): 2.0 min on 16 vCPUs (Intel Xeon).", "Together these used 3.4 vCPU-hours."]}}